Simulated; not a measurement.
{"formula": "Ba2Mn2OSe2F2", "space_group": "I4/mmm", "property": "band gap", "method": {"name": "HSE06, without phonons or spin–orbit coupling", "program": "dft", "known_error": "We have no test on such magnets, and in our tests on 44 magnetic insulators of 3d metals HSE06 missed the measured gap by 0.7 eV on average."}, "notes": ["Whether the gap is direct is judged in the zone of the magnetic cell, which is twice as large as the crystal's primitive cell and folds its bands.", "Excitations within a partly filled d shell can absorb light far below this gap.", "The remaining notes are on the crystal's structure and ground state.", "r²SCAN can choose the wrong magnetic order, or give one to a crystal that really has none."], "structure": {"cell": {"a": 4.239, "c": 19.89}, "sites": [["Ba", "4e", 0, 0, 0.1715], ["Mn", "4c", 0, 0.5, 0], ["O", "2a", 0, 0, 0], ["Se", "4e", 0, 0, 0.4073], ["F", "4d", 0, 0.5, 0.25]], "relaxed_in": "r²SCAN", "starting_structure": "a calculated one from the Materials Project"}, "values": {"band_gap_eV": 2.66, "gap_type": "indirect", "least_direct_gap_eV": 3.16}, "ground_state": {"method": "r²SCAN", "program": "dft", "energy_above_hull_meV_per_atom": 0, "band_gap_eV": 1.49, "magnetic_order": "antiferromagnetic"}, "run_times": {"this_property": ["HSE06 single point with band energies (18 atoms, 36 k-points, bands at 1 k-point, spin-polarised): 4.5 min on 16 vCPUs (Intel Xeon)."]}}